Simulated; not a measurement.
{"formula": "MgHf5Ir6", "space_group": "Immm", "property": "optical response and colour of a metal", "method": {"name": "r²SCAN", "program": "dft", "known_error": "In our tests on 21 metals, its reflectance near 633 nm missed the measured one by 4 percentage points in the median, but by 19 to 28 in copper, TiN and AuAl₂, and in an earlier test by 38 in VN."}, "notes": ["The spectrum is that of independent particles, without local fields or spin–orbit coupling. The free electrons' damping isn't calculated, but taken as 0.1 eV. The transitions between bands are smeared by 0.1 eV, and their lifetimes, which would smooth peaks and dips, are left out.", "A reflectance is a flat surface's at normal incidence, and the colour is that of its mirror reflection in daylight. They and ε are means over polarisations. The film is free-standing and has that mean ε, and the sunlight is AM1.5G. The sphere is far smaller than the wavelength, and a value for a range is a mean over photon energy.", "The lowest plasmon is taken as the first energy at which ε₁ rises through zero with an ε₂ under 2, or under 5 if that zero is sharp. The strongest peak of energy loss can lie far higher. Over 8 eV ε₁ often grazes zero, so the plasmon can be many eV wide, and another zero could have counted. Its energy hasn't been tested against measurement."], "values": {"unscreened_plasma_energy_of_free_electrons_eV": 4.86, "least_unscreened_plasma_energy_over_polarisations_eV": 2.92, "polarisation_of_plasmon_and_onset": "along b", "lowest_plasmon_eV": 18.73, "interband_onset_eV": null, "reflectance_percent": {"450 nm": 44, "550 nm": 45, "633 nm": 54, "650 nm": 56}, "permittivity_at_633_nm": {"ε1": 1.9, "ε2": 20}, "interband_ε2": {"0.5 eV": 30, "0.75 eV": 29, "1 eV": 23, "1.25 eV": 21, "1.5 eV": 20, "2 eV": 18, "3 eV": 16, "5 eV": 13}, "colour_CIELAB": {"L*": 74, "a*": 5, "b*": 3, "C*": 5}, "sunlight_absorbed_by_an_opaque_piece_percent": 43, "daylight_through_a_10_nm_film_percent": 26, "width_of_hyperbolic_range_eV": 0.0, "absorption_of_a_small_sphere_in_water_um2_per_um3": {"400 to 700 nm": 14, "700 to 1350 nm": 4.5}, "mean_interband_ε2_from_800_to_2500_nm": 24}, "structure": {"cell": {"a": 4.365, "b": 7.118, "c": 13.107}, "sites": [["Mg", "2a", 0, 0, 0], ["Hf", "2d", 0.5, 0, 0.5], ["Hf", "4i", 0, 0, 0.3311], ["Hf", "4j", 0.5, 0, 0.1589], ["Ir", "4h", 0, 0.2443, 0.5], ["Ir", "8l", 0, 0.2522, 0.168]], "relaxed_in": "r²SCAN", "starting_structure": "a calculated one from the Alexandria database"}, "ground_state": {"method": "r²SCAN", "program": "dft", "energy_above_hull_meV_per_atom": 58, "magnetic_order": "none"}, "notes_on_the_results": {"notes": ["The free electrons' plasma energy is 4.86 eV (2.9 along a, 7.3 along b and 2.9 along c). The plasmon is given for light polarised along b, where the crystal conducts best. That polarisation's ε₁ first rises through zero at 2.20 eV, but with an ε₂ of 6.7 that is too damped to count as a plasmon. The lowest zero that is sharp, or has little loss, is the plasmon at 18.73 eV.", "For light polarised along b, the ε₂ of the transitions between bands is already over 1 at 0.3 eV, the lowest energy that is looked at, so no onset is given. A clear window, in which it stays under 1 just above the plasmon, is looked for only where the plasmon lies under 5 eV.", "At 633 nm, by axis, ε is 4.4 + 25i along a, −3.8 + 7.4i along b and 5.3 + 26i along c. Depending on the polarisation, it reflects 55% along a, 51% along b and 55% along c, a contrast of 4 points.", "Between 0.5 and 5 eV, a small sphere of it in water absorbs with its most prominent peak at 2.10 eV, where its cross-section for each volume is 16 μm² per μm³ and ε is −1.6 + 6.8i for the polarisation that absorbs most. By 5 eV that cross-section has risen further, to 39. The sphere's plasmon needs ε₁ near −3.5 and a small ε₂.", "From 0.44 eV to 2.20 eV, ε₁ is negative for one polarisation and positive for another, and that is the widest of several such stretches. But to count as hyperbolic it has to be larger in size than ε₂ in both, and no such range is 0.05 eV wide. Within that stretch it comes nearest at 1.60 eV, where ε is 14 + 29i along a, −11 + 9.4i along b and 15 + 26i along c."]}, "run_times": {"this_property": ["r²SCAN single point with independent-particle optics (12 atoms, 288 k-points, 144-point k-mesh for the optics, 239 bands, k·p interpolation between the k-points): 6.3 min on 4 vCPUs (Intel Xeon)."]}}